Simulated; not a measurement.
{"material": "rutile TiO₂ with 1 Y for Ti and 1 interstitial Li in 16 formula units, in the lowest arrangement found, stress-free", "wanted": "its energy against competing phases", "series": ["rutile TiO₂ with 1 M for Ti and 1 interstitial Li in 16 formula units, in the lowest arrangement found, stress-free: M changes", "rutile TiO₂ with 1 Y for Ti in 16 formula units, made neutral, in the lowest arrangement found, stress-free: what makes it neutral changes", "rutile TiO₂ with n times 1 Y for Ti and 1 interstitial Li, in the lowest arrangement found, stress-free: the share changes"], "method": "Plane-wave PAW DFT in VASP 6.6.1 (a patched build, r10), at 0 K and without spin, in a neutral periodic cell, Ti₁₅YLiO₃₂. It has a cutoff of 600 eV, mostly the GW potentials, a correction for Pulay stress, and 8 k-points, moved a quarter of a step off Γ. The learned potential PET-MAD relaxed all 5 distinct arrangements of the added and missing atoms. It then searched for distortions from 184 shaken starts, and PBEsol relaxed its lowest 2 minima and went on from the lowest. The arrangements had two searches, of which the second and longer favoured symmetric ones, and replaced the first only if PBEsol put it 3 meV per formula unit lower. Each functional relaxed the atoms and the lattice itself, and went on downhill wherever a vibration at Γ was unstable, alone or with a strain, whose stiffness was taken from the learned potential. So only distortions with this cell's period were tried. Each other phase has its own search and relaxations, in a cell and on a k-mesh of its own. HSE06's energies are for the r²SCAN+rVV10 structures, as PBEsol's on a fine k-mesh plus the hybrid's change from it on a coarse one.", "definitions": "A formula unit is that of the undoped host, TiO₂, with its share of any added or missing atoms. Energies have no zero-point or thermal part, and no surfaces. A cell's framework is the bonds of the cations on Ti's sites, up to 1.3 times each one's mean length. The cell counts as its phase while it keeps most of the ideal framework's bonds, gains few others, and keeps roughly its shape, so it may be tilted, distorted, or rebuilt around a dopant. Coordinations are Hoppe's effective ones.", "known_errors": ["Against measurements, where the first method is judged by marks that were set beforehand.", "The enthalpy from undoped rutile to anatase, brookite and α-PbO₂-type TiO₂, in r²SCAN+rVV10, PBEsol, the LDA and HSE06: 3 changes are off by 169%, 287%, 240% and 305% of their mean size (mark 50%); the sign is right in 0, 0, 0 and 0 of 3 (mark 100%). That misses.", "Every method here puts undoped anatase, brookite and α-PbO₂-type TiO₂ below rutile, though all three are measured to lie above it.", "In four cases, finer k-meshes moved these energies by up to 1.5 meV per formula unit (6% of that difference), and HSE06's by up to 4 meV (1% of that one).", "A doped cell is one arrangement, and not an average over them. So the arrangement, and the cell's shape, can decide the sign of a change, and of a trend with the share.", "The learned potential slightly favours polar forms. Of the first 135 cells that were searched again from another seed, two ended lower, by 1 and 4 meV per formula unit. "], "the anatase phase's energy over the rutile one's, in meV per formula unit": {"r²SCAN+rVV10": -15.0, "PBEsol": -70.3, "LDA": -42.9, "HSE06": -103.6, "methods_agree_on_the_sign": "yes"}, "changes": {"from": "rutile TiO₂, stress-free", "the anatase phase's energy over the rutile one's, in meV per formula unit": {"r²SCAN+rVV10": -10.7, "PBEsol": -7.5, "LDA": -8.3, "HSE06": -12.3, "methods_agree_on_the_sign": "yes"}}, "each_phase_in_r²SCAN+rVV10": {"rutile": {"space_group": "P1", "a_b_c_A": [4.613, 4.663, 2.983], "volume_per_formula_unit_A3": 32.08, "mean_bond_A_and_coordination": {"Ti": [1.949, 5.7], "Y": [2.195, 5.9], "Li": [1.931, 4.9]}, "framework's_bonds": {"ideal": 96, "lost": 0, "new": 0}, "largest_shift_from_an_ideal_site_A": 0.42, "HSE06_gap_eV": 3.56}, "anatase": {"space_group": "P1", "a_b_c_A": [3.813, 3.83, 9.602], "volume_per_formula_unit_A3": 35.05, "mean_bond_A_and_coordination": {"Y": [2.169, 5.8], "Ti": [1.947, 5.8], "Li": [1.943, 4.6]}, "framework's_bonds": {"ideal": 96, "lost": 0, "new": 0}, "largest_shift_from_an_ideal_site_A": 0.33, "HSE06_gap_eV": 3.59}}, "run_times": ["a search with the learned potential PET-MAD, 2 runs (49 atoms): 293 to 360 s each on 16 vCPUs (AMD EPYC).", "a search with the learned potential PET-MAD, 2 runs (49 atoms): 264 to 737 s each on 32 vCPUs (AMD EPYC, Intel Xeon).", "PBEsol relaxation in VASP, 10 runs (49 atoms): 221 to 1,356 s each on 32 vCPUs (AMD EPYC, Intel Xeon).", "PBEsol forces on displaced atoms in VASP, 36 runs (49 atoms): 1,296 to 3,136 s each on 32 vCPUs (AMD EPYC, Intel Xeon).", "r²SCAN+rVV10 relaxation in VASP, 3 runs (49 atoms): 1,032 to 1,539 s each on 32 vCPUs (AMD EPYC, Intel Xeon).", "PBEsol permittivity and Born charges by perturbation theory in VASP, 3 runs (49 atoms): 1,693 to 2,806 s each on 32 vCPUs (AMD EPYC, Intel Xeon).", "r²SCAN+rVV10 forces on displaced atoms in VASP, 18 runs (49 atoms): 777 to 2,339 s each on 32 vCPUs (AMD EPYC, Intel Xeon).", "r²SCAN+rVV10 relaxation under constant forces in VASP, 6 runs (49 atoms): 1,717 to 3,354 s each on 32 vCPUs (AMD EPYC, Intel Xeon).", "r²SCAN+rVV10 levels on a fine mesh in VASP (49 atoms): 1,215 s on 32 vCPUs (Intel Xeon).", "PBEsol relaxation under constant forces in VASP, 4 runs (49 atoms): 738 to 1,273 s each on 32 vCPUs (AMD EPYC).", "PBEsol levels on a fine mesh in VASP, 3 runs (49 atoms): 894 to 1,156 s each on 32 vCPUs (AMD EPYC).", "LDA relaxation in VASP, 2 runs (49 atoms): 588 to 1,070 s each on 32 vCPUs (AMD EPYC).", "LDA forces on displaced atoms in VASP, 14 runs (49 atoms): 210 to 2,314 s each on 32 vCPUs (AMD EPYC, Intel Xeon).", "LDA permittivity and Born charges by perturbation theory in VASP (49 atoms): 2,644 s on 32 vCPUs (AMD EPYC).", "LDA relaxation under constant forces in VASP, 2 runs (49 atoms): 994 to 1,130 s each on 32 vCPUs (AMD EPYC).", "LDA levels on a fine mesh in VASP (49 atoms): 582 s on 32 vCPUs (Intel Xeon).", "HSE06 single point in VASP, 2 runs (49 atoms): 1,693 to 1,978 s each on 32 vCPUs (AMD EPYC, Intel Xeon).", "dielectric-dependent hybrid single point in VASP (49 atoms): 2,274 s on 32 vCPUs (AMD EPYC)."]}